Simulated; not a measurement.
{"formula": "SrNp2F12", "space_group": "I4/mcm", "property": "relaxed structure and formation energy", "method": {"name": "r²SCAN", "program": "dft", "known_error": "On compounds of Pa to Cm in our tests, with or without rVV10, it missed over 50 measured formation enthalpies by 0.07 to 0.08 eV per atom and 147 volumes by 2.2% on average."}, "notes": ["A learned potential took the relaxation's first steps, and DFT finished it. No distortion of lower symmetry was looked for, except any that an order of spins or orbitals brings, so the crystal may be unstable against one.", "The values with spin–orbit coupling rest on a further run, with no atom moved and the spins started along c. All the others leave it out. With Pa to Cm we haven't tested the coupling's effect on the formation energy against measurement, and it can differ much between functionals and between programs.", "The hull is built from a list of measured and predicted phases of these elements, in the same method. Most of those were relaxed by a learned potential and then loosely by DFT, which in a few left the potential's cell as it was.", "In our tests the cohesive energies of Th to Cm missed by up to 1 eV per atom.", "A label such as F1 counts that element's sites, in the structure's order.", "The formation energy is relative to fcc Sr (ferromagnetic in r²SCAN, unlike the real metal; the moments lower that metal by about 8 meV per Sr atom), α-Np and F₂ molecules.", "Our list of phases has no other structure of this formula, so none was compared.", "A partly filled 5f shell has several states in r²SCAN, and a calculation can end in one that is up to 0.1 eV per atom above the lowest, with another gap and another ranking of the magnetic orders.", "The moments on neptunium are the spins alone, without the orbital moment, which opposes the spin and is usually as large or larger. The real moments on neptunium, and their order, may be quite different, or they may vanish.", "Neptunium has no stable isotope, so this crystal is radioactive.", "With spin–orbit coupling a gap in r²SCAN is usually too narrow, so it needn't be nearer the real one than the gap without.", "r²SCAN can choose the wrong magnetic order, or give one to a crystal that really has none."], "caution": "Some of these results are doubtful; see the notes after them.", "structure": {"cell": {"a": 9.197, "c": 11.484}, "sites": [["Sr", "4a", 0, 0, 0.25], ["Np", "8h", 0.1488, 0.6488, 0], ["F", "8g", 0, 0.5, 0.1046], ["F", "8h", 0.3091, 0.8091, 0], ["F", "32m", 0.0596, 0.2139, 0.3744]], "relaxed_in": "r²SCAN", "before_relaxation": {"source": "a guess, made by putting other elements into another crystal's structure, and relaxing or resizing it with learned potentials", "space_group": "I4/mcm", "cell": {"a": 9.255, "c": 11.319}, "sites": [["Sr", "4a", 0, 0, 0.25], ["Np", "8h", 0.1475, 0.6475, 0], ["F", "8g", 0, 0.5, 0.1057], ["F", "8h", 0.3077, 0.8077, 0], ["F", "32m", 0.06, 0.2148, 0.3737]]}}, "values": {"formation_energy_eV_per_atom": -3.743, "energy_above_hull_meV_per_atom": 2, "cohesive_energy_eV_per_atom": 5.15, "band_gap_eV": 1.26, "gap_is_direct": true, "least_direct_gap_eV": 1.26, "density_g_per_cm3": 5.4, "volume_Å3_per_atom": 16.19, "magnetic_order": "antiferromagnetic", "kind_of_order_is_decided_in_this_method": false, "net_moment_μB_per_formula_unit": 0.0, "formation_energy_with_spin_orbit_eV_per_atom": -3.765, "band_gap_with_spin_orbit_eV": 1.05, "dimensions_of_bonding": 3, "is_polar": false, "nearest_neighbours_Å": {"Np–F": 2.08, "Sr–F": 2.49}, "neighbours": {"Sr": "8 F at 2.49 Å", "Np": "7 F (5 at 2.08 and 2 at 2.28 Å)", "F1": "2 Np at 2.28 Å (116° apart)", "F2": "1 Np at 2.08 Å", "F3": "1 Np at 2.08 Å and 1 Sr at 2.49 Å"}, "shortest_distances_of_other_pairs_Å": {"Np–Np": 3.87}, "lowest_mixture_of_other_formulas": [{"formula": "SrNpF6", "space_group": "P2_1/m", "share_of_atoms": 0.533, "formation_energy_eV_per_atom": -4.132, "structure_is_from": "our own calculations"}, {"formula": "NpF6", "space_group": "Pnma", "share_of_atoms": 0.467, "formation_energy_eV_per_atom": -3.303, "structure_is_from": "the Materials Project"}], "energy_above_that_mixture_meV_per_atom": 2}, "notes_on_the_results": {"notes": ["The lowest orders that were compared lie within 1 meV per magnetic atom of each other, so in this method the crystal would order only below about 10 K, if at all, unless other pairs of spins couple more strongly.", "Through its 8 F, Sr shares corners with 8 Np. Through its 7 F, Np shares an edge with 1 Np, and corners with 4 Sr.", "The relaxed crystal is itself among the listed phases, one built by analogy with a form of SrU₂F₁₂.", "The magnetic order is undecided, since the lowest states are too close to rank with confidence.", "The gap depends on the order: in r²SCAN and on the same k-points, another state, with a net moment of 2.0 μB per formula unit, has a gap that is 0.12 eV narrower.", "The band gap is direct, at the zone-boundary point k = (0, 0, 1). The valence bands are as high at Γ, to within 0.01 eV. r²SCAN puts the filled 5f levels of neptunium too high and the empty ones too low, so the real gap may be much wider than r²SCAN's, as it was by 1.5 to 2 eV in our tests of three dioxides. Here k is in the reciprocal axes of the conventional cell."]}, "run_times": {"relaxation_and_ground_state": ["The learned potential PET-OMat, first guess at the structure, which DFT may not use (30 atoms): 10 s on 4 vCPUs (Intel Xeon).", "r²SCAN single point, 6 runs (30 atoms): from 23 s (16 k-points, light settings) to 91 s (3×3×3 k-mesh, spin-polarised) on 4 vCPUs (Intel Xeon), summing to 6.5 min.", "r²SCAN single point, 15 runs (spin-polarised): from 11 s (60 atoms, 8 k-points, light settings) to 3.4 min (30 atoms, 5×5×5 k-mesh) on 16 vCPUs, summing to 15 min.", "r²SCAN relaxation (30 atoms, 3×3×3 k-mesh, spin-polarised, 5 steps): 74 s on 16 vCPUs (Intel Xeon).", "r²SCAN single point with band energies, 3 runs (30 atoms, spin-polarised): from 57 s (16 k-points, bands at 11 k-points) to 4.5 min (5×5×5 k-mesh, bands at 39 k-points) on 16 vCPUs, summing to 7.0 min.", "r²SCAN+SOC single point with band energies, 2 runs (30 atoms, 16 k-points): 1.8 min (bands at 11 k-points) and 35 min (with a search for the band edges over many further k-points) on 16 vCPUs.", "Together these used 16 vCPU-hours."]}}